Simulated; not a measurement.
{"formula": "YbCl2", "space_group": "Pbca", "property": "band gap under pressure", "method": {"name": "r²SCAN, from cells of slightly less and more volume with the shape and atoms relaxed, at 0 K", "program": "dft", "known_error": "In our tests of r²SCAN on nine mostly stiff crystals without moments, the gap's dE/d ln V was on average 1.0 eV from the measured one and its dE/dP 7 meV per GPa, though a soft crystal's error per GPa can be many times that."}, "notes": ["The slopes leave out spin–orbit coupling, which can change them.", "The remaining notes are on the crystal's structure and ground state.", "r²SCAN binds trivalent Yb too weakly, by about 0.6 eV for each Yb atom beyond its usual error, and divalent YbCl₂ by 0.4, in our tests against measurement.", "r²SCAN puts ytterbium's filled 4f states too high, so the real gap may be much wider than r²SCAN's.", "With spin–orbit coupling a gap in r²SCAN is usually too narrow, so it needn't be nearer the real one than the gap without."], "caution": "The crystal's structure or ground state is in some doubt; see the notes after the results.", "values": {"gap_slope_with_pressure_meV_per_GPa": 101, "gap_slope_with_log_volume_eV": -3.71, "least_direct_gap_slope_with_log_volume_eV": -3.7, "hydrostatic_bulk_modulus_GPa": 36.6}, "structure": {"cell": {"a": 6.647, "b": 13.002, "c": 6.896}, "sites": [["Yb", "8c", 0.23, 0.1115, 0.0465], ["Cl", "8c", 0.0028, 0.0303, 0.7357], ["Cl", "8c", 0.1479, 0.706, 0.3858]], "relaxed_in": "r²SCAN", "starting_structure": "a calculated one from the Materials Project"}, "ground_state": {"method": "r²SCAN", "program": "dft", "energy_above_hull_meV_per_atom": 0, "band_gap_eV": 1.34, "band_gap_with_spin_orbit_eV": 0.81, "magnetic_order": "none"}, "notes_on_the_results": {"notes": ["With 2% less and more volume (steps of 0.02 in ln V), and the shape and atoms relaxed, the pressure changes by +0.75 and −0.71 GPa, which is a bulk modulus of 36.6 GPa. Each 1% of volume changes a by 0.34%, b by 0.48% and c by 0.18%.", "The r²SCAN gap changes by +74 meV when squeezed and by −74 meV when stretched, so dE/d ln V is −3.71 eV and dE/dP is 101.3 meV per GPa.", "The gap stays direct, so the least direct gap has nearly the same slope.", "The remaining notes are on the crystal's structure and ground state.", "The ground state's band edges weren't searched for again with spin–orbit coupling, so its gap with that may be too wide."]}, "run_times": {"this_property": ["r²SCAN relaxation in a fixed cell, 8 runs (24 atoms, 64 k-points): from 26 s (1 step) to 58 s (4 steps) on 16 vCPUs (Intel Xeon), summing to 5.2 min.", "r²SCAN single point with band energies, 3 runs (24 atoms, 18 k-points, bands at 33 k-points): 21 to 32 s each on 16 vCPUs (Intel Xeon), summing to 77 s.", "Together these used 1.7 vCPU-hours."]}}